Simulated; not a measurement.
{"formula": "Ra2ZnN2", "space_group": "I4/mmm", "property": "electric field gradients and quadrupole couplings", "method": {"name": "r²SCAN", "program": "dft", "known_error": "In our tests on 74 crystals, 83 quadrupole couplings of various elements lay typically 10% from the measured ones, and within 25% four times in five, though small ones can be far off."}, "notes": ["The gradients are for atoms at rest. Vzz is the tensor's principal value of largest size. A coupling is the size of eQVzz/h, for the isotope's tabulated quadrupole moment Q (Stone, IAEA, INDC(NDS)-0833, 2021).", "We haven't compared a gradient at Ra with measurement, so the known error doesn't cover it.", "The values leave out spin–orbit coupling.", "The remaining notes are on the crystal's structure and ground state.", "Nearly all the compounds of Ra from which the hull is built are copies of like elements' compounds, so a missing competing phase is likelier than usual."], "structure": {"cell": {"a": 4.31, "c": 13.146}, "sites": [["Ra", "4e", 0, 0, 0.3457], ["Zn", "2a", 0, 0, 0], ["N", "4e", 0, 0, 0.1385]], "relaxed_in": "r²SCAN", "starting_structure": "a guess, made by putting other elements into another crystal's structure, with its cell estimated from like compounds, by learned potentials and a fit to DFT's volumes"}, "values": {"sites": {"Ra": {"Vzz_1e21_V_per_m2": 36.4, "asymmetry": 0.0}, "Zn": {"Vzz_1e21_V_per_m2": -20.3, "asymmetry": 0.0, "isotope": "67Zn", "quadrupole_coupling_size_MHz": 60.0, "highest_NQR_line_MHz": 18.0}, "N": {"Vzz_1e21_V_per_m2": 2.29, "asymmetry": 0.0, "Vzz_axis": "along c (towards a neighbouring Zn)", "isotope": "14N", "quadrupole_coupling_size_MHz": 1.13, "highest_NQR_line_MHz": 0.849}}}, "ground_state": {"method": "r²SCAN", "program": "dft", "energy_above_hull_meV_per_atom": 0, "magnetic_order": "none"}, "notes_on_the_results": {"notes": ["By Löwdin's projections, N's p orbital along the axis of Vzz holds 1.39 electrons, and the two across it 1.48 each on average. These counts move charge from anions to cations, so they compare only between sites with like neighbours, and to about 0.03 electron. In our tests an imbalance of under 0.2 electron followed the gradient poorly.", "The remaining notes are on the crystal's structure and ground state.", "At its size, the gap in r²SCAN is typically 20 to 40% too narrow, by our tests, and can be under half the real one."]}, "run_times": {"this_property": ["r²SCAN single point with electric field gradients (5 atoms, 288 k-points): 10 s on 4 vCPUs (Intel Xeon).", "r²SCAN single point (5 atoms, 288 k-points): 12 s on 4 vCPUs (Intel Xeon).", "Together these used 88 vCPU-seconds."]}}